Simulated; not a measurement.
{"formula": "MoP2", "space_group": "Cmc2_1", "property": "phonon spectrum", "method": {"name": "harmonic phonons by finite displacements in r²SCAN", "program": "The DFT code for the forces and phonopy 4.13 for the interpolation, with our own scripts for the force constants and sums", "known_error": "In our tests on crystals that r²SCAN makes metals without moments, the entropy at 298 K was typically 2% from the measured one and at worst 13% too low (13 crystals), the highest optical frequency at Γ, without any longitudinal shift, typically 4% and at worst 14% (14), and the zone's boundary wasn't tested."}, "notes": ["The force constants are from frozen waves at 12 distinct wavevectors, on a superlattice that is at least 11 Å across.", "The electrons are smeared by 0.15 eV, which weakens any anomaly that comes from the Fermi surface.", "The sums over the modes are given whether or not the crystal survives to each temperature, and leave out anharmonicity, thermal expansion and the electrons' part.", "The k-points can move a metal's low modes far: in our tests a denser mesh raised one by half in one metal, and made a large imaginary one real in another.", "An instability that the Fermi surface causes between the calculated wavevectors could be missed, as could a weak one to a uniform strain.", "The Debye temperature is that of a Debye spectrum with the same mean frequency, and can lie far from the usual one, which rests on the sound waves.", "The dispersion's lines are in the reciprocal axes of the conventional cell, and run from Γ up to the wave that doubles the primitive cell. A point with * is interpolated, which is least sure for the lowest branches, and can make a real mode imaginary.", "Wavevectors q are in the reciprocal axes of the conventional cell. After ≡ comes the shortest equivalent one."], "caution": "The crystal's structure or ground state is in some doubt; see the notes after the results.", "structure": {"cell": {"a": 3.162, "b": 11.197, "c": 5.001}, "sites": [["Mo", "4a", 0, 0.0934, 0], ["P", "4a", 0, 0.2995, 0.1967], ["P", "4a", 0, 0.4311, 0.8808]], "relaxed_in": "r²SCAN", "starting_structure": "a calculated one from the Materials Project"}, "values": {"has_imaginary_modes": false, "highest_frequency_cm-1": 544, "optical_frequencies_at_gamma_cm-1": [217, 219, 232, 248, 252, 268, 300, 312, 331, 342, 365, 380, 428, 508, 536], "frequencies_at_zone_boundary_cm-1": {"q = (1, 0, 0) ≡ (0, 1, 0)": [114, 129, 159, 162, 193, 200, 257, 259, 272, 284, 298, 319, 343, 388, 408, 418, 515, 531], "q = (0, 0, 1/2)": [149, 149, 157, 157, 208, 208, 251, 251, 276, 276, 302, 302, 368, 368, 416, 416, 541, 541], "q = (1, 0, 1/2) ≡ (0, 1, 1/2)": [163, 163, 166, 166, 217, 217, 246, 246, 270, 270, 299, 299, 368, 368, 402, 402, 540, 540], "q = (1/2, 1/2, 1/2)": [180, 180, 219, 219, 241, 241, 271, 271, 313, 313, 337, 337, 349, 349, 387, 387, 504, 504], "q = (1/2, 1/2, 0)": [202, 207, 219, 223, 238, 240, 265, 271, 294, 304, 305, 334, 336, 356, 382, 397, 486, 514]}, "dispersion_cm-1": {"(ζ, 0, 0)": {"ζ = 0": [0, 0, 0, 217, 219, 232, 248, 252, 268, 300, 312, 331, 342, 365, 380, 428, 508, 536], "ζ = 1/4*": [117, 128, 173, 221, 229, 250, 263, 264, 281, 292, 314, 338, 348, 369, 380, 396, 494, 522], "ζ = 1/2": [202, 205, 220, 232, 234, 238, 266, 267, 296, 297, 313, 331, 336, 356, 377, 400, 487, 512], "ζ = 3/4*": [162, 170, 173, 188, 226, 244, 269, 270, 281, 295, 312, 323, 344, 367, 382, 404, 503, 520], "ζ = 1": [114, 129, 159, 162, 193, 200, 257, 259, 272, 284, 298, 319, 343, 388, 408, 418, 515, 531]}, "(0, ζ, 0)": {"ζ = 0": [0, 0, 0, 217, 219, 232, 248, 252, 268, 300, 312, 331, 342, 365, 380, 428, 508, 536], "ζ = 1/4*": [34, 38, 61, 211, 214, 229, 250, 254, 270, 299, 309, 329, 342, 372, 382, 427, 510, 535], "ζ = 1/2": [68, 75, 117, 195, 198, 222, 253, 257, 276, 293, 303, 326, 343, 384, 389, 424, 512, 534], "ζ = 3/4*": [98, 109, 160, 175, 180, 212, 256, 258, 281, 282, 299, 321, 343, 387, 403, 420, 514, 532], "ζ = 1": [114, 129, 159, 162, 193, 200, 257, 259, 272, 284, 298, 319, 343, 388, 408, 418, 515, 531]}, "(0, 0, ζ)": {"ζ = 0": [0, 0, 0, 217, 219, 232, 248, 252, 268, 300, 312, 331, 342, 365, 380, 428, 508, 536], "ζ = 1/8*": [42, 44, 62, 210, 221, 227, 252, 252, 270, 298, 308, 329, 346, 365, 382, 428, 512, 537], "ζ = 1/4*": [84, 84, 119, 194, 214, 225, 251, 254, 278, 289, 297, 323, 357, 366, 389, 427, 522, 541], "ζ = 3/8*": [120, 123, 165, 174, 195, 224, 250, 253, 280, 283, 290, 314, 365, 367, 403, 424, 533, 544], "ζ = 1/2": [149, 149, 157, 157, 208, 208, 251, 251, 276, 276, 302, 302, 368, 368, 416, 416, 541, 541]}}, "density_of_states": {"bin_width_cm-1": 40, "percent_of_modes": [0, 1, 2, 4, 10, 14, 16, 14, 13, 12, 3, 0, 7, 4]}, "mean_frequency_cm-1": 302, "mean_frequency_by_element_cm-1": {"Mo": 233, "P": 337}, "debye_temperature_of_the_mean_frequency_K": 579, "widest_gap_cm-1": 58, "branch_groups": [{"branches": 16, "range_cm-1": [0, 428], "kinetic_energy_percent": {"P": 63, "Mo": 37}}, {"branches": 2, "range_cm-1": [486, 544], "kinetic_energy_percent": {"P": 99}}], "zero_point_energy_meV_per_atom": 56.2, "vibrational_free_energy_meV_per_atom": {"50 K": 56, "100 K": 55, "200 K": 47, "298 K": 31, "600 K": -57, "1000 K": -230}, "vibrational_entropy_J_per_K_mol_atoms": {"50 K": 0.4, "100 K": 3.3, "200 K": 11.9, "298 K": 19.5, "600 K": 35.3, "1000 K": 47.6}, "isochoric_heat_capacity_J_per_K_mol_atoms": {"50 K": 1.5, "100 K": 7.7, "200 K": 17.0, "298 K": 20.7, "600 K": 23.8, "1000 K": 24.5}, "isochoric_specific_heat_at_298_K_J_per_g_K": 0.394, "mean_on_site_force_constant_N_per_m": {"Mo": 334, "P": 227}, "rms_displacement_along_one_axis_at_298_K_Å": {"Mo": 0.047, "P": 0.06}, "rms_displacement_along_one_axis_at_0_K_Å": {"Mo": 0.029, "P": 0.043}, "rms_displacement_by_axis_at_298_K_Å": {"Mo": {"a": 0.046, "b": 0.047, "c": 0.048}, "P": {"a": 0.065, "b": 0.057, "c": 0.058}}}, "ground_state": {"method": "r²SCAN", "program": "dft", "energy_above_hull_meV_per_atom": 0, "magnetic_order": "none"}, "notes_on_the_results": {"notes": ["The zone's boundary is listed only where a wave doubles the cell. The softest mode there has 66% of its kinetic energy on Mo and 34% on P, and moves the atoms mostly along a. P moves furthest.", "The remaining notes are on the crystal's structure and ground state.", "Learned potentials relaxed some other structures of this formula and put them higher, and DFT didn't calculate them, so one may still be lower."]}, "run_times": {"this_property": ["r²SCAN single point, 110 runs: from 16 s (6 atoms, 1,536 k-points) to 2.0 min (24 atoms, 384 k-points) on 16 vCPUs (AMD EPYC), summing to 89 min.", "phonopy, phonon spectrum and thermal properties from given force constants (6 atoms): 2 s on 4 vCPUs (AMD EPYC).", "phonopy, phonon density of states from given force constants (6 atoms): 1 s on 4 vCPUs (AMD EPYC).", "phonopy, phonon dispersion from given force constants (6 atoms): 1 s on 4 vCPUs (AMD EPYC).", "Together these used 24 vCPU-hours."]}}